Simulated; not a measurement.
{"formula": "ZnInVF6", "space_group": "C2", "property": "phonon spectrum", "method": {"name": "harmonic phonons by finite displacements in r²SCAN+U", "program": "The DFT code for the forces and phonopy 4.13 for the interpolation, with our own scripts for the force constants and sums", "known_error": "In our tests of r²SCAN on magnetic insulators, mostly with a U, the highest optical frequency at Γ, without any longitudinal shift, was typically 1% from the measured one and at worst 35% (17 crystals), and the entropy, which lacks the spins' part, up to 22% too low (4)."}, "notes": ["The force constants are from frozen waves at 6 distinct wavevectors, on a superlattice that is at least 10 Å across. One further wave was calculated apart, and the interpolation doesn't use it.", "The LO–TO splitting is from Born charges and ε∞ found by perturbation theory with PBEsol+U, on the crystal as relaxed in PBEsol+U, with a U of 2.4 eV on V, so the longitudinal modes and the highest frequency are less sure than the rest.", "The optical frequencies at Γ are without the shift of the longitudinal modes.", "The sums over the modes are given whether or not the crystal survives to each temperature, and leave out anharmonicity, thermal expansion and the spins' part.", "An instability between the calculated wavevectors could be missed, as could a weak one to a uniform strain.", "The Debye temperature is that of a Debye spectrum with the same mean frequency, and can lie far from the usual one, which rests on the sound waves.", "Wavevectors q are in the reciprocal axes of the conventional cell. After ≡ comes the shortest equivalent one.", "The remaining notes are on the crystal's structure and ground state.", "In our tests on five chlorides and bromides, the gap in r²SCAN with a U was up to 1.5 eV too narrow. We have tested no fluoride, whose gap may be several eV too narrow.", "r²SCAN+U can choose the wrong magnetic order, or give one to a crystal that really has none.", "With a U, an order of the d orbitals can distort a crystal far more than it really does."], "caution": "Some of these results are doubtful; see the notes after them.", "values": {"has_imaginary_modes": null, "highest_frequency_cm-1": 569, "optical_frequencies_at_gamma_cm-1": [46, 48, 58, 98, 105, 115, 150, 162, 183, 193, 196, 229, 244, 254, 307, 323, 331, 368, 375, 415, 460, 484, 501, 502], "highest_longitudinal_frequency_at_gamma_cm-1": 566, "frequencies_at_zone_boundary_cm-1": {"q = (1, 0, 0) ≡ (0, 1, 0)": [3, 36, 46, 55, 72, 78, 86, 105, 148, 150, 158, 158, 170, 200, 238, 242, 281, 310, 342, 355, 371, 383, 417, 453, 491, 504, 551], "q = (1/2, 1/2, 1/2)": [30, 32, 39, 44, 57, 72, 106, 131, 134, 141, 157, 158, 168, 213, 231, 262, 284, 301, 330, 362, 375, 385, 407, 466, 496, 501, 521], "q = (1, 0, 1/2) ≡ (0, 1, 1/2)": [31, 32, 35, 44, 67, 79, 106, 107, 143, 149, 155, 161, 162, 202, 237, 243, 294, 316, 319, 360, 382, 383, 408, 466, 495, 501, 526], "q = (1/2, 1/2, 0)": [32, 40, 45, 49, 60, 78, 104, 127, 140, 153, 157, 165, 169, 214, 229, 262, 287, 304, 326, 362, 371, 381, 414, 464, 488, 502, 542], "q = (0, 0, 1/2)": [34, 35, 42, 43, 63, 93, 95, 104, 123, 153, 170, 185, 193, 197, 236, 253, 253, 324, 329, 343, 368, 371, 414, 462, 477, 501, 569]}, "dispersion_cm-1": {"(ζ, 0, 0)": {"ζ = 0": [0, 0, 0, 48, 58, 71, 101, 105, 115, 151, 162, 193, 194, 196, 241, 250, 254, 307, 331, 353, 375, 390, 415, 483, 484, 502, 540], "ζ = 1/2*": [36, 43, 46, 57, 59, 81, 101, 122, 135, 145, 156, 163, 201, 207, 218, 268, 287, 303, 329, 363, 366, 381, 409, 467, 501, 504, 531], "ζ = 1": [3, 36, 46, 55, 72, 78, 86, 105, 148, 150, 158, 158, 170, 200, 238, 242, 281, 310, 342, 355, 371, 383, 417, 453, 491, 504, 551]}, "(0, ζ, 0)": {"ζ = 0": [0, 0, 0, 46, 58, 65, 98, 108, 115, 150, 163, 183, 196, 208, 229, 244, 256, 313, 323, 331, 368, 407, 415, 460, 501, 502, 550], "ζ = 1/2*": [5, 32, 42, 53, 59, 82, 94, 107, 108, 147, 155, 175, 194, 209, 232, 246, 264, 317, 324, 347, 367, 399, 416, 457, 496, 503, 550], "ζ = 1": [3, 36, 46, 55, 72, 78, 86, 105, 148, 150, 158, 158, 170, 200, 238, 242, 281, 310, 342, 355, 371, 383, 417, 453, 491, 504, 551]}, "(0, 0, ζ)": {"ζ = 0": [0, 0, 0, 46, 48, 98, 103, 105, 117, 162, 164, 184, 193, 196, 229, 245, 254, 307, 323, 341, 369, 375, 415, 469, 484, 502, 562], "ζ = 1/4*": [20, 22, 42, 46, 48, 95, 100, 104, 119, 156, 168, 184, 193, 197, 234, 247, 255, 315, 326, 342, 368, 374, 414, 465, 481, 502, 566], "ζ = 1/2": [34, 35, 42, 43, 63, 93, 95, 104, 123, 153, 170, 185, 193, 197, 236, 253, 253, 324, 329, 343, 368, 371, 414, 462, 477, 501, 569]}}, "density_of_states": {"bin_width_cm-1": 40, "percent_of_modes": [6, 14, 9, 11, 7, 8, 6, 5, 6, 8, 4, 4, 8, 3, 0]}, "mean_frequency_cm-1": 238, "mean_frequency_by_element_cm-1": {"Zn": 179, "In": 49, "V": 310, "F": 267}, "debye_temperature_of_the_mean_frequency_K": 457, "widest_gap_cm-1": 36, "branch_groups": [{"branches": 23, "range_cm-1": [0, 417], "kinetic_energy_percent": {"F": 67, "In": 13, "Zn": 13}}, {"branches": 4, "range_cm-1": [453, 569], "kinetic_energy_percent": {"F": 66, "V": 32}}], "zero_point_energy_meV_per_atom": 44.3, "vibrational_free_energy_meV_per_atom": {"50 K": 43, "100 K": 39, "200 K": 21, "298 K": -7, "600 K": -131, "1000 K": -353}, "vibrational_entropy_J_per_K_mol_atoms": {"50 K": 5.2, "100 K": 11.7, "200 K": 22.6, "298 K": 30.8, "600 K": 46.9, "1000 K": 59.3}, "isochoric_heat_capacity_J_per_K_mol_atoms": {"50 K": 6.8, "100 K": 12.4, "200 K": 18.9, "298 K": 21.7, "600 K": 24.0, "1000 K": 24.6}, "isochoric_specific_heat_at_298_K_J_per_g_K": 0.565, "mean_on_site_force_constant_N_per_m": {"Zn": 172, "In": 23, "V": 387, "F": 103}, "rms_displacement_along_one_axis_at_298_K_Å": null, "rms_displacement_along_one_axis_at_0_K_Å": null, "rms_displacement_by_axis_at_298_K_Å": null}, "structure": {"cell": {"a": 5.393, "b": 9.181, "c": 5.9, "beta": 90.64}, "sites": [["Zn", "2a", 0, 0, 0], ["In", "2b", 0, 0.6768, 0.5], ["V", "2a", 0, 0.3373, 0], ["F", "4c", 0.1194, 0.1741, 0.1834], ["F", "4c", 0.182, 0.4732, 0.1853], ["F", "4c", 0.1958, 0.8531, 0.184]], "relaxed_in": "r²SCAN+U (U = 1 eV on V)", "starting_structure": "a calculated one from the Alexandria database"}, "ground_state": {"method": "r²SCAN+U", "program": "dft", "energy_above_hull_meV_per_atom": 49, "magnetic_order": "ferromagnetic", "kind_of_order_is_decided_in_this_method": false}, "notes_on_the_results": {"notes": ["No mode is imaginary at the wavevectors that were calculated. Between them the interpolation dips to 12i cm⁻¹ in a few modes, which is probably its own error. Calculated directly at q = (1/4, 0, −1/8), where it gave 12i, the lowest mode is 25 cm⁻¹. At its other dips, calculated directly, the lowest mode is 11 cm⁻¹ at q = (0, 1/4, 0). The interpolation dips at q = (0, 3/4, 0) too, where there is no direct result.", "The mode of 3 cm⁻¹ at the zone-boundary point q = (1, 0, 0) ≡ (0, 1, 0) is within the calculation's noise of zero, and so might be imaginary.", "The zone's boundary is listed only where a wave doubles the cell. The softest mode there has 69% of its kinetic energy on In and 22% on F. In moves furthest.", "The displacements are unsettled and may be far off, and the sums at 50 to 200 K are less sure than the rest, since they rest on the longest waves, which the interpolation makes too soft.", "The forces are those of its calculated ferromagnetic order at 0 K.", "Its d or f orbitals are ordered, and how its modes split depends on which of their states the search found.", "The dispersion's lines are in the reciprocal axes of the conventional cell, and run from Γ up to the wave that doubles the primitive cell. A point with * is interpolated, which is least sure for the lowest branches, and can make a real mode imaginary. At ζ = 0 the longitudinal modes have their shift for that direction. Here the interpolation may well make the lowest modes too soft.", "The remaining notes are on the crystal's structure and ground state.", "The crystal's relaxation began in space group P312 with 9 atoms in the primitive cell, and didn't keep that symmetry.", "The magnetic order is undecided, since the lowest states are too close to rank with confidence.", "The gap depends on the order: in r²SCAN+U and on the same k-points, another state, with opposed spins and no net moment, has a gap that is 0.13 eV wider."]}, "run_times": {"this_property": ["r²SCAN+U single point, 2 runs (9 atoms, 192 k-points, spin-polarised): 44 to 51 s each on 4 vCPUs (AMD EPYC).", "r²SCAN+U single point, 157 runs (spin-polarised): from 18 s (9 atoms, 192 k-points) to 5.0 min (72 atoms, 30 k-points) on 16 vCPUs (AMD EPYC), summing to 3.3 h.", "PBEsol+U single point, 4 runs (9 atoms, spin-polarised): from 8 s (32 k-points, light settings) to 15 s (60 k-points) on 4 vCPUs (AMD EPYC), summing to 43 s.", "PBEsol+U search for the lowest filling of the orbitals, 2 runs (9 atoms, 3×3×3 k-mesh, spin-polarised, light settings): 8 to 23 s each on 4 vCPUs (AMD EPYC).", "PBEsol+U relaxation (9 atoms, 60 k-points, spin-polarised, 8 steps): 43 s on 4 vCPUs (AMD EPYC).", "PBEsol+U relaxation (9 atoms, 256 k-points, spin-polarised, 2 steps): 17 s on 16 vCPUs (AMD EPYC).", "PBEsol+U single point with band energies (9 atoms, 256 k-points, bands at 136 k-points, spin-polarised): 17 s on 16 vCPUs (AMD EPYC).", "PBEsol+U single point with band energies, 2 runs (9 atoms, 256 k-points, spin-polarised): 32 s (bands at 35 k-points) and 37 s (bands at 46 k-points) on 4 vCPUs (AMD EPYC).", "PBEsol+U DFPT permittivity and Born charges with their ground state (9 atoms, 5×5×5 k-mesh, 6×6×6 k-mesh for the field's response in a reduced basis, 8×8×8 k-mesh for the sum of the electric susceptibility, spin-polarised): 2.2 min on 16 vCPUs (AMD EPYC).", "phonopy, phonon spectrum and thermal properties from given force constants (9 atoms): 3 s on 4 vCPUs (AMD EPYC).", "phonopy, phonon density of states from given force constants (9 atoms): 2 s on 4 vCPUs (AMD EPYC).", "phonopy, phonon dispersion from given force constants (9 atoms): 1 s on 4 vCPUs (AMD EPYC).", "Together these used 54 vCPU-hours."]}}